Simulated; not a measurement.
{"property": "adsorption energy", "adsorbate": "Ru(EtCp)2", "adsorbate_name": "bis(ethylcyclopentadienyl)ruthenium", "adsorbate_formula": "C14H18Ru", "surface": "Ir(111), with a quarter layer of O in fcc hollows (2×2)", "series": ["Adsorption of compounds of Ru on Ir(111), with a quarter layer of O in fcc hollows (2×2), changing the ligands", "Adsorption of Ru(EtCp)2 on metals with adsorbed O, changing the metal, with its usual cover of O"], "definition": "The energy of the slab with one adsorbate, less those of the relaxed clean slab and the free adsorbate, so that a negative one means binding. It has no zero-point, thermal or spin–orbit term.", "method": "Plane-wave PAW DFT, with a dipole correction and Gaussian smearing of 0.2 eV, extrapolated to none. r²SCAN+rVV10 relaxed the slabs at a cutoff of 570 eV with a shifted 2×2 mesh, and their energies are single points with a shifted 3×3 mesh. rev-vdW-DF2 and vdW-DF2 each relaxed the lowest structure and its references again, with no search of its own (so a looser form may be lower in it) and with the slab scaled to its own lattice, at 510 eV (570 for vdW-DF2). The free adsorbate is in a box, at Γ with 0.01 eV of smearing, relaxed from a conformer that the learned potential OrbMol chose. The DFT code's cutoffs are the middle of a smooth edge, and its single points have its search for lower electronic states. The slab's runs have no spin, and that with the adsorbate was tested for a magnetic state.", "slab": "The slab was cut from the bulk crystal, with 4 atomic layers. The lowest 2 are held at the bulk's places. Its cell has 64 Ir and 4 O, and one adsorbate on one side, which is 0.98 per nm².", "search": "The learned potential PET-MAD with D3 and another learned potential proposed poses from 240 starts and 48 further moves. DFT took a few steps in 14 trials, and went on to relax 4. The search was for the whole molecule, and didn't look for its reactions, whose products may lie much lower. A further search with PET-MAD, from 80 more starts, let the molecule's ligands slip on its metal, and DFT's trials include its best whole poses. Starts were put in contact, so a barrier may lie between the gas and a structure here.", "known_errors": "This sort of face wasn't checked against measurements. On others r²SCAN+rVV10 mostly bound small adsorbates too strongly, with mean errors of 23% for atoms, radicals and CO on bare metals, 31% for other molecules there and 41% on bare conducting compounds. Against the RPA on its own structures, on Cu, Ru, Mo and TiN, r²SCAN+rVV10 bound molecules more strongly by 0.42 eV on average (44%, in 38 cases), and atoms and radicals by 0.45 eV (12%, in 17). rev-vdW-DF2 did so by 21% and 13%. In 70 random cases, two searches that were at least as thorough as this one differed by over 0.05 eV in five (by up to 1.2 eV, or about 50%), and in a sixth only one of them found a minimum with the molecule whole. So a lower structure is missed in a few per cent or more. In 25 cases, 1.3 to 2 times the area moved the energy by 0.02 eV on average (1%), and 0.19 at most. On ten metallic faces two more held layers moved CO's and O's energies by 0.06 eV on average (2%), and by 0.13 at most. ", "doubts": ["Some of these results are doubtful; see the notes after them."], "adsorption_energy_eV": {"r²SCAN+rVV10": -1.71, "rev-vdW-DF2": -1.37, "vdW-DF2": -1.09}, "agreement": "The 3 functionals agree on the sign. They span 0.62 eV, or 36% of r²SCAN+rVV10's value.", "in_r²SCAN+rVV10": {"geometry": {"about": "A bond here is a distance within 0.4 Å of the sum of two covalent radii, or 0.3 Å with H.", "binding": "1 of its C is bonded to 1 Ir of the surface. Within the adsorbate 1 Ru–H bond formed.", "bonds_to_the_surface": {"adsorbate C (which had bonds to 2 C, 1 H and 1 Ru) to surface Ir": {"ang": [2.1], "bond_index_ICOBI": [0.53]}}, "height_of_its_lowest_C_over_the_outermost_O_ang": 0.94, "its_most_changed_bonds_free_and_adsorbed_ang": {"C–H": [[1.079, 1.279], [1.079, 1.084], [1.097, 1.093], [1.091, 1.094]], "C–C": [[1.427, 1.474], [1.428, 1.47], [1.432, 1.413], [1.428, 1.411]], "Ru–C": [[2.188, 2.231], [2.178, 2.215], [2.178, 2.203], [2.188, 2.212]]}, "largest_move_in_the_slab_but_for_H_ang": {"Ir": 0.14}, "shortest_distance_to_its_periodic_images_ang": 3.19}, "parts_of_the_energy_eV": {"straining_the_slab": 0.15, "straining_the_adsorbate": 1.93, "between_its_periodic_images_without_the_slab": -0.07, "joining_the_two_in_those_shapes": -3.72}, "rVV10's_term_within_the_whole_eV": -1.08, "bader_charges_e": {"net_on_the_adsorbate's_atoms": 0.39, "at_its_closest_bonds_before_and_after": {"adsorbate C (which had bonds to 2 C, 1 H and 1 Ru)": [-0.11, -0.19], "surface Ir": [-0.06, 0.09]}}, "dipole_of_the_free_adsorbate_debye": 0.55, "work_function_clean_and_covered_eV": [5.76, 3.68], "d_band_centre_of_the_clean_site_from_the_fermi_level_eV": {"Ir": -2.27}, "other_relaxed_structures": [{"binding": "1 of its C is bonded to 1 Ir of the surface. Within the adsorbate 1 Ru–H bond formed.", "closest_bonds": ["adsorbate C (which had bonds to 2 C, 1 H and 1 Ru) to surface Ir, 2.10 Å"], "energy_from_the_same_zero_eV": -1.64}, {"binding": "Its H is near enough to the surface's Ir for a long or partial bond.", "closest_bonds": ["adsorbate H (which had bonds to 1 C) to surface Ir, 2.37 Å"], "energy_from_the_same_zero_eV": -1.39}], "structure": {"about": "In Å, from the slab's nearest atom, with z along the outward normal.", "cell_ang": [[10.844, 0.0, 0.0], [-5.422, 9.391, 0.0], [0.0, 0.0, 32.0]], "adsorbate": ["Ru 0.95 -0.63 3.90", "C 2.64 -2.03 3.66", "C 3.14 -0.80 4.21", "C 4.22 0.04 3.63", "C 5.61 -0.59 3.80", "C 2.47 -0.62 5.47", "C 1.57 -1.72 5.67", "C 1.69 -2.60 4.55", "H 2.92 -2.44 2.70", "H 4.03 0.18 2.56", "H 4.19 1.04 4.07", "H 5.86 -0.72 4.86", "H 6.37 0.05 3.34", "H 5.65 -1.56 3.31", "H 2.62 0.21 6.14", "H 0.93 -1.86 6.52", "H 1.14 -3.52 4.39", "C -1.16 -0.04 4.18", "C -0.36 1.15 4.17", "C -0.34 2.23 5.20", "C -1.33 3.34 4.81", "C 0.30 1.20 2.93", "C -0.09 0.06 2.10", "C -1.01 -0.71 2.95", "H -1.78 -0.37 5.01", "H -0.60 1.82 6.18", "H 0.66 2.65 5.27", "H -2.35 2.94 4.72", "H -1.06 3.77 3.84", "H -1.33 4.14 5.55", "H 1.00 1.97 2.63", "H 0.97 -0.67 2.10", "H -1.47 -1.65 2.67"], "nearest_atoms_of_the_slab": ["Ir 0.00 0.00 0.00", "O 2.72 1.58 1.14", "O 0.00 -3.14 1.16", "O 5.43 -3.13 1.17", "Ir 1.31 2.39 -0.09", "Ir 1.42 -2.33 -0.08", "Ir -1.41 -2.33 -0.08", "Ir 2.72 -0.06 -0.08", "Ir 4.03 -2.32 -0.06", "Ir 5.43 0.00 -0.13", "O -2.71 1.56 1.16", "Ir -1.30 2.39 -0.07", "Ir -2.72 -0.06 -0.07", "Ir 4.13 2.38 -0.07", "Ir 2.72 -4.70 -0.13", "Ir 6.83 -2.32 -0.06"]}}, "as_the_other_functionals_relaxed_it": {"rev-vdW-DF2": {"lattice_longer_by_percent": 0.6, "bond_from_its_C_to_Ir_ang": 2.12}, "vdW-DF2": {"lattice_longer_by_percent": 4.0, "binding": "No atom of it is within bonding distance of the surface, and it has no ordinary hydrogen bond.", "distance_from_its_H_to_Ir_ang": 2.6}}, "orbital_levels_from_the_vacuum_eV": {"about": "An empty level within 1.2 eV of the vacuum is left out.", "r²SCAN+rVV10": {"free_adsorbate": {"highest_filled": -4.68}}}, "notes_on_the_results": {"doubts": ["It counts as whole, but has 1 C–H bond stretched by over 18%, and so has gone part of the way to a reaction."]}, "runs_below": "They are those on the slab with its adsorbate, and any that ran out of memory. The references' had like inputs, and are left out with their warnings. The first steps were stopped after six on purpose, which the DFT code can call a failure.", "run_times": ["run in the DFT code that needed more memory: 72 s on 8 vCPUs (AMD EPYC).", "relaxations with a learned potential, and not DFT (101 atoms): 25 s on one shared H100.", "search for poses with the learned potential PET-MAD-S 1.6.0 and D3, 2 runs (101 atoms): 1,114 to 1,436 s each on 16 vCPUs (AMD EPYC, Intel Xeon).", "r²SCAN+rVV10 first steps from several poses in the DFT code, 4 runs (101 atoms): 536 to 3,827 s each on 8 vCPUs (AMD EPYC, Intel Xeon).", "r²SCAN+rVV10 relaxation, 4 runs (101 atoms): 125 to 1,079 s each on 8 vCPUs (AMD EPYC).", "r²SCAN+rVV10 single point, 3 runs (101 atoms): 279 to 15,756 s each on 16 vCPUs (AMD EPYC, Intel Xeon).", "rev-vdW-DF2 relaxation (101 atoms): 2,949 s on 8 vCPUs (Intel Xeon).", "rev-vdW-DF2 single point (101 atoms): 72 s on 16 vCPUs (AMD EPYC).", "vdW-DF2 relaxation (101 atoms): 873 s on 8 vCPUs (AMD EPYC).", "vdW-DF2 single point (101 atoms): 164 s on 16 vCPUs (AMD EPYC)."]}